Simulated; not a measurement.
{"formula": "Sr2PdMoO6", "space_group": "C2/m", "property": "refractive index and optical absorption", "method": {"name": "r²SCAN by independent particles, moved to HSE06's gap, without excitons, local fields, phonons or spin–orbit coupling", "program": "dft", "known_error": "In our tests on 54 crystals with direct gaps over 1.2 eV, it missed the refractive index measured below the gap by 3% on average, while Abbe numbers were about a quarter too high, and absorption near the edge was often only half the measured."}, "notes": ["The onsets share the error of HSE06's gap. We have no test on such crystals, and in our tests on nine compounds of Pd, Pt or Ir without moments, none an oxide, fluoride or chloride, HSE06 missed the measured gap by 0.3 eV on average, either way.", "Coordinates of k are in the reciprocal axes of the conventional cell.", "The remaining notes are on the crystal's structure and ground state.", "In our tests on compounds of Rh, Ir, Pd, Pt or Au with oxygen or a halogen, the gap in r²SCAN was typically 30 to 50% narrower than HSE06's, which may itself be too wide."], "values": {"refractive_index_at_long_wavelengths": 2.37, "electronic_permittivity": 5.63, "refractive_index_at_589_nm": 2.54, "refractive_index_at_589_nm_by_polarisation": {"at 7° from a": 2.33, "along b": 2.62, "nearly perpendicular to the ab plane": 2.65}, "birefringence_at_long_wavelengths": 0.237, "birefringence_at_589_nm": 0.316, "abbe_number": null, "onset_of_direct_absorption_at_1_per_μm_eV": 2.95, "onset_above_band_gap_eV": 0.49, "onset_of_direct_absorption_at_10_per_μm_eV": 3.27, "direct_absorption_at_589_nm_per_μm": 0, "efficiency_of_an_ideal_solar_cell_0.5_μm_thick_by_direct_absorption_percent": 5.5}, "structure": {"cell": {"a": 10.469, "b": 5.418, "c": 5.2, "beta": 112.91}, "sites": [["Sr", "4i", 0.2329, 0, 0.7151], ["Pd", "2a", 0, 0, 0], ["Mo", "2d", 0, 0.5, 0.5], ["O", "4i", 0.3201, 0, 0.2248], ["O", "8j", 0.0637, 0.2497, 0.3089]], "relaxed_in": "r²SCAN", "starting_structure": "a calculated one from the Alexandria database"}, "ground_state": {"method": "r²SCAN", "program": "dft", "energy_above_hull_meV_per_atom": 103, "magnetic_order": "none"}, "notes_on_the_results": {"notes": ["Every transition is moved up by 1.22 eV, which makes the least direct gap 2.64 eV, as in HSE06. The band gap in HSE06 is 2.46 eV, and without phonons nothing is absorbed between the two.", "The transition across r²SCAN's least direct gap, at the zone-boundary point k = (0.5, 0.5, −0.5), is forbidden or nearly so: its Kane energy 2|p|²/m is under 0.01 eV. The first transition at that point whose mean Kane energy is 1 eV or more lies 2.01 eV higher.", "Direct absorption that is under 1 per μm, but can still matter in a thick piece, begins at the least direct gap of 2.64 eV.", "Some polarisation reaches 1 per μm at 2.86 eV, and at 3.00 eV all of them do, a spread of 0.13 eV. The first polarisation lies at 48° from c and the last at 27° from a, 89° apart.", "Up to 10 eV, the mean ε₂, smoothed by 0.1 eV, has peaks of 6.5 at 3.9 eV, 7.1 at 4.9 eV and 4.0 at 7.4 eV.", "The mean index rises by 0.1636 from 656 to 486 nm, for an Abbe number of 9.4, which doesn't count, since the crystal absorbs at or near those wavelengths.", "Sunlight (AM1.5G) offers 6.7 mA/cm² above the band gap of 2.46 eV, of which a film 500 nm thick on a mirror, with no reflection at its front, absorbs 2.8 by direct transitions. With only the radiative loss of a perfect absorber with that gap, a film's efficiency would be 5.5%."]}, "run_times": {"this_property": ["HSE06 single point with band energies (10 atoms, 135 k-points, bands at 8 k-points): 21 s on 16 vCPUs (AMD EPYC).", "r²SCAN single point with independent-particle optics (10 atoms, 135 k-points, 94 bands, k·p interpolation between the k-points): 43 s on 4 vCPUs (AMD EPYC).", "r²SCAN single point with independent-particle optics (10 atoms, 135 k-points, 1 k-point for the optics, 34 empty bands): 15 s on 4 vCPUs (AMD EPYC).", "Together these used 9.5 vCPU-minutes."]}}